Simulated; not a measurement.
{"material": "amorphous SiO₂/largely crystalline HfO₂ with an oxide layer of Li, at 10.9×10¹⁴ cations/cm²", "family": "thinner and thicker dipole layers between amorphous silica and largely crystalline hafnia", "design": {"dopant": "Li", "codopant": null, "share": 50, "cations": 12}, "added_cations_1e14_per_cm2": {"Li": 10.88}, "method": "Learned potentials made this structure. NEP89 quenched the two films, and PET-MAD relaxed them, and then, with every mass set to 25 u, melted the middle of the stack at 5000 K, held it at 3200 K for 4.5 ps, cooled it to 1400 K in 9 ps and then to 100 K, and relaxed it. r²SCAN at 500 eV (PAW, Γ point, dipole correction) then relaxed it for up to 12 steps, towards 0.12 eV/Å. Atoms tagged 0 stayed where the potentials put them, and those tagged 2 moved as one body. The undoped stacks' and crystalline oxides' values were calculated beforehand in the DFT code, with the same PAW files. A threshold shift is the vacuum step of a blank, which is the same stack with a layer of HfO₂, less this stack's. The blank's layer has as many cations as this one. What HSE06 adds to the blank is taken from a blank with eight. No cell was tested for whether bonds still join the silica to the hafnia.", "check_against_measurements": "At this dose the method failed its check. With La, Al and Y, mean shifts from the blank were 0.37 V off, where predicting no shift gives 0.29, though the three came out in the measured order. From the stack with no layer, which wasn't the check's zero, they were 0.20 V off. The measured values were interpolated or scaled from other doses, and the other elements and quantities are unchecked at this one. No measured shift was compared for Li.", "limits": "There is no silicon channel, gate metal or fixed charge, and the layer was put at the interface by hand. The potentials have no explicit long-range electrostatics. PET-MAD's energies favour large dipoles more than r²SCAN's do, so it probably exaggerates differences between layers. The slab's free faces can set its gap. The melt's height is fixed by an assumed volume for each oxide, which the added thickness mostly repeats.", "note": "This is one small glass. Its step scatters from glass to glass by 0.6 to 1.2 V, depending on the layer, so only the mean of many is a prediction. A state's shares are as the DFT code divides it among the atoms, and another division would give other shares.", "zero_of_the_shifts": "The blank only adds HfO₂ to HfO₂, which should shift nothing, yet its vacuum step lies 0.41 ± 0.05 V from that of the stack with no layer, for an unknown cause. So the zero of these shifts is unsure by about that much, and those from the blank were mostly more negative than the measured ones.", "threshold_shift_of_all_cells_V": {"mean": -1.073, "standard_error": 0.085, "cells": 125, "mean_from_the_stack_with_no_layer": -0.671}, "r2SCAN": {"vacuum_step_hafnia_less_silica_eV": -1.086, "slab_gap_eV": 3.513, "highest_filled_state_shares": {"O": 0.93, "Si": 0.04, "Hf": 0.0, "Li": 0.03}, "lowest_empty_state_shares": {"O": 0.45, "Si": 0.01, "Hf": 0.48, "Li": 0.06}, "threshold_shift_V": -0.985, "largest_force_left_eV_per_angstrom": 0.099, "dopants": {"Li": {"effective_coordination_number": 3.05, "oxygen_bond_angstrom": 1.909, "share_of_its_oxygens_on_Si": 0.57, "share_of_its_oxygens_on_Hf": 0.67}}, "Si_O_Si_bridges": 39, "oxygens_on_one_Si": 18, "O_O_bonds": 0}, "structure_from_the_learned_potentials": {"cell_angstrom": [10.5, 10.5, 28.0], "elements": "O O O Si O O Si Si O O O O O O Si O O Si Si O O O Si O O Si Si Si Si O O O Si Si O O O O O O O O O Si O Si O O O O O O Si Si Si O Si O Si O Si O O Si O Si Si O O O O O O O Hf Hf O O O Hf O O O Hf O Hf Hf O O O O Hf O Hf O O Hf O Hf O Hf O O Hf O Hf O O O O O O Hf O O O O Hf Hf Hf O O O O O Hf O Hf O O O Hf Hf Hf O O Hf O Hf O O O O O Li O Li O Li Li Li Li O Li O Li O Li Li Li Li O", "tags": "010101000100110001111001111100000010100001110011001100111000000011110011212111122111122221111111211112222122122221112211222111121211211221221121111111111111111111", "positions_angstrom": [[1.491, 1.993, 8.871], [3.529, 2.225, 10.626], [9.067, 2.102, 5.366], [5.955, 0.499, 14.624], [9.126, 8.83, 7.523], [2.646, 6.827, 19.293], [10.117, 4.784, 8.247], [3.852, 3.66, 6.534], [1.049, 8.034, 7.59], [6.331, 7.48, 10.419], [8.272, 7.332, 5.523], [5.706, 0.946, 8.092], [7.693, 2.073, 9.834], [0.132, 10.219, 8.776], [5.2, 6.271, 7.149], [8.322, 10.027, 5.328], [3.523, 3.583, 8.095], [0.873, 0.765, 9.702], [2.916, 6.366, 15.618], [10.466, 4.257, 13.561], [7.913, 9.146, 12.282], [2.605, 4.09, 5.622], [10.39, 8.672, 8.526], [2.273, 4.366, 10.177], [9.349, 6.186, 11.867], [8.784, 2.098, 11.049], [8.48, 10.375, 13.049], [9.192, 4.743, 12.703], [1.323, 4.971, 5.997], [8.034, 4.657, 5.719], [4.728, 7.453, 6.143], [4.507, 6.543, 8.596], [7.152, 0.854, 8.844], [3.943, 8.838, 6.439], [4.634, 5.6, 11.203], [4.949, 4.838, 6.445], [10.229, 5.111, 9.786], [9.481, 3.463, 7.543], [6.614, 1.457, 5.647], [8.233, 0.871, 7.625], [0.058, 4.29, 5.257], [7.271, 9.979, 9.58], [3.839, 5.577, 16.82], [4.887, 6.836, 10.233], [1.112, 4.947, 7.625], [1.286, 8.006, 5.977], [10.273, 1.412, 10.72], [4.568, 10.202, 10.563], [4.82, 10.1, 6.012], [6.773, 6.34, 7.41], [8.845, 3.628, 11.564], [9.981, 7.773, 9.8], [9.26, 3.594, 5.926], [5.319, 1.043, 6.502], [2.698, 3.035, 9.455], [6.269, 7.399, 15.68], [3.527, 9.369, 9.651], [9.29, 6.03, 7.608], [9.034, 8.709, 5.899], [0.013, 8.662, 5.249], [8.076, 6.075, 6.526], [2.578, 8.879, 5.589], [1.52, 6.485, 5.5], [8.101, 0.973, 6.002], [7.547, 0.074, 14.48], [4.963, 8.283, 15.846], [10.464, 6.461, 10.711], [1.377, 6.742, 11.309], [3.565, 8.89, 8.018], [4.25, 2.17, 6.106], [5.175, 0.689, 13.229], [8.234, 1.283, 12.316], [6.779, 5.263, 22.044], [7.87, 5.168, 13.568], [4.067, 5.5, 22.144], [1.991, 9.011, 17.308], [0.882, 4.576, 16.338], [2.194, 1.855, 13.478], [2.148, 10.263, 10.206], [4.183, 1.598, 22.184], [8.091, 0.149, 22.186], [2.436, 9.832, 12.987], [1.796, 7.194, 16.419], [8.445, 7.473, 18.649], [6.404, 6.732, 18.599], [6.848, 7.191, 21.358], [1.284, 3.456, 20.575], [5.145, 7.213, 22.577], [10.364, 3.381, 22.163], [10.421, 7.024, 18.751], [0.802, 1.85, 15.782], [1.512, 3.544, 14.724], [8.099, 8.867, 17.365], [10.377, 5.018, 17.956], [8.172, 1.286, 19.839], [8.979, 0.877, 17.027], [9.441, 8.971, 21.979], [1.467, 3.449, 18.561], [7.454, 1.73, 18.063], [6.603, 3.487, 18.696], [0.192, 1.76, 17.727], [7.907, 7.949, 22.751], [8.194, 6.073, 20.213], [9.057, 5.0, 21.738], [5.574, 1.847, 20.751], [5.032, 3.656, 15.15], [2.597, 2.007, 21.102], [4.777, 5.288, 20.329], [0.442, 9.505, 16.095], [2.212, 4.913, 21.581], [2.861, 10.39, 22.343], [8.366, 8.904, 20.269], [6.269, 3.769, 20.596], [6.491, 4.676, 15.972], [3.252, 9.558, 19.981], [1.221, 0.049, 18.482], [10.14, 6.66, 22.224], [4.056, 8.827, 21.813], [8.998, 9.488, 15.778], [1.406, 0.209, 14.521], [4.514, 3.548, 22.658], [5.375, 10.408, 22.304], [7.902, 3.188, 21.642], [9.934, 10.335, 13.82], [2.773, 10.268, 16.016], [4.417, 6.528, 18.511], [3.284, 2.987, 15.875], [9.268, 1.692, 21.521], [2.676, 5.259, 14.465], [0.089, 0.243, 22.131], [5.054, 3.748, 13.272], [7.768, 6.193, 15.352], [6.711, 0.008, 20.678], [3.534, 0.765, 12.094], [8.674, 5.883, 17.166], [2.76, 7.241, 22.039], [1.57, 0.111, 20.61], [6.159, 0.366, 18.609], [1.176, 6.718, 20.832], [5.681, 8.662, 20.411], [0.201, 1.723, 20.027], [10.47, 4.972, 20.152], [0.718, 8.687, 20.947], [4.272, 8.326, 17.387], [4.381, 3.752, 11.511], [9.32, 3.256, 18.018], [6.392, 9.456, 11.057], [8.904, 7.747, 14.89], [3.887, 1.234, 16.356], [7.858, 7.468, 11.737], [2.554, 5.701, 8.958], [2.636, 5.455, 11.617], [5.844, 1.793, 15.615], [2.271, 8.197, 11.998], [3.59, 7.915, 10.419], [2.639, 4.048, 17.26], [3.851, 7.539, 14.925], [7.044, 4.993, 17.756], [4.81, 9.57, 18.821], [7.441, 8.275, 9.075], [6.034, 5.119, 12.551], [5.301, 9.802, 15.476]]}, "structure_after_r2SCAN": {"cell_angstrom": [10.5, 10.5, 28.0], "elements": "O O O Si O O Si Si O O O O O O Si O O Si Si O O O Si O O Si Si Si Si O O O Si Si O O O O O O O O O Si O Si O O O O O O Si Si Si O Si O Si O Si O O Si O Si Si O O O O O O O Hf Hf O O O Hf O O O Hf O Hf Hf O O O O Hf O Hf O O Hf O Hf O Hf O O Hf O Hf O O O O O O Hf O O O O Hf Hf Hf O O O O O Hf O Hf O O O Hf Hf Hf O O Hf O Hf O O O O O Li O Li O Li Li Li Li O Li O Li O Li Li Li Li O", "tags": "010101000100110001111001111100000010100001110011001100111000000011110011212111122111122221111111211112222122122221112211222111121211211221221121111111111111111111", "positions_angstrom": [[1.491, 1.993, 8.871], [3.58, 2.119, 10.505], [9.067, 2.102, 5.366], [5.833, 0.238, 14.46], [9.126, 8.83, 7.523], [2.376, 6.418, 18.819], [10.117, 4.784, 8.247], [3.852, 3.66, 6.534], [1.049, 8.034, 7.59], [6.286, 7.461, 10.418], [8.272, 7.332, 5.523], [5.706, 0.946, 8.092], [7.616, 2.071, 9.807], [0.154, 10.225, 8.71], [5.2, 6.271, 7.149], [8.322, 10.027, 5.328], [3.523, 3.583, 8.095], [0.859, 0.756, 9.669], [2.623, 6.025, 15.163], [10.204, 4.036, 13.409], [7.879, 9.128, 11.994], [2.605, 4.09, 5.622], [10.39, 8.672, 8.526], [2.324, 4.269, 10.275], [9.288, 6.148, 11.813], [8.744, 2.072, 10.968], [8.396, 10.314, 12.841], [9.033, 4.666, 12.518], [1.323, 4.971, 5.997], [8.034, 4.657, 5.719], [4.728, 7.453, 6.143], [4.507, 6.543, 8.596], [7.152, 0.854, 8.844], [3.943, 8.838, 6.439], [4.574, 5.589, 11.206], [4.949, 4.838, 6.445], [10.299, 5.136, 9.771], [9.481, 3.463, 7.543], [6.614, 1.457, 5.647], [8.233, 0.871, 7.625], [0.058, 4.29, 5.257], [7.278, 9.957, 9.523], [3.633, 5.178, 16.264], [4.847, 6.813, 10.232], [1.112, 4.947, 7.625], [1.286, 8.006, 5.977], [10.219, 1.374, 10.657], [4.563, 10.12, 10.51], [4.82, 10.1, 6.012], [6.773, 6.34, 7.41], [8.782, 3.635, 11.304], [10.026, 7.787, 9.817], [9.26, 3.594, 5.926], [5.319, 1.043, 6.502], [2.713, 2.992, 9.431], [5.915, 7.099, 15.056], [3.488, 9.316, 9.636], [9.29, 6.03, 7.608], [9.034, 8.709, 5.899], [0.013, 8.662, 5.249], [8.076, 6.075, 6.526], [2.578, 8.879, 5.589], [1.52, 6.485, 5.5], [8.101, 0.973, 6.002], [7.403, -0.193, 14.249], [4.632, 7.974, 15.373], [10.462, 6.468, 10.733], [1.363, 6.675, 11.382], [3.565, 8.89, 8.018], [4.25, 2.17, 6.106], [5.1, 0.681, 13.118], [8.213, 1.311, 12.285], [6.398, 4.787, 21.587], [7.632, 4.989, 13.284], [3.686, 5.024, 21.687], [1.794, 8.547, 17.119], [0.756, 4.275, 16.015], [1.976, 1.627, 13.181], [2.13, 10.255, 10.184], [3.803, 1.121, 21.726], [7.71, -0.328, 21.729], [2.487, 9.652, 12.906], [1.572, 6.835, 16.054], [8.178, 7.033, 18.244], [6.113, 6.317, 18.142], [6.468, 6.714, 20.901], [0.904, 2.98, 20.118], [4.765, 6.737, 22.12], [9.984, 2.904, 21.706], [10.156, 6.575, 18.404], [0.562, 1.524, 15.475], [1.275, 3.207, 14.386], [7.832, 8.264, 16.808], [10.095, 4.562, 17.539], [7.785, 0.826, 19.388], [8.668, 0.367, 16.671], [9.061, 8.494, 21.522], [1.134, 2.957, 18.135], [7.065, 1.263, 17.564], [6.218, 3.015, 18.243], [-0.162, 1.288, 17.355], [7.527, 7.472, 22.294], [7.813, 5.597, 19.756], [8.676, 4.524, 21.281], [5.194, 1.371, 20.294], [4.834, 3.337, 14.958], [2.217, 1.53, 20.645], [4.397, 4.811, 19.872], [0.297, 9.064, 15.742], [1.832, 4.436, 21.124], [2.481, 9.913, 21.886], [7.986, 8.428, 19.812], [5.888, 3.292, 20.139], [6.298, 4.396, 15.67], [2.843, 9.086, 19.419], [0.754, -0.458, 18.114], [9.76, 6.184, 21.767], [3.676, 8.351, 21.356], [8.875, 9.064, 15.372], [1.299, -0.112, 14.358], [4.134, 3.071, 22.201], [4.994, 9.932, 21.847], [7.521, 2.711, 21.185], [9.832, 10.128, 13.598], [2.569, 9.952, 15.94], [4.15, 6.066, 18.028], [3.078, 2.595, 15.577], [8.888, 1.216, 21.064], [2.351, 4.959, 13.978], [-0.291, -0.234, 21.674], [4.824, 3.546, 13.106], [7.485, 5.973, 15.06], [6.33, -0.469, 20.221], [3.463, 0.686, 11.981], [8.452, 5.481, 16.787], [2.38, 6.764, 21.582], [1.19, -0.366, 20.153], [5.802, -0.119, 18.151], [0.796, 6.242, 20.375], [5.301, 8.185, 19.953], [-0.183, 1.268, 19.586], [10.09, 4.487, 19.703], [0.338, 8.21, 20.49], [4.02, 7.883, 16.935], [4.171, 3.754, 11.351], [8.988, 2.83, 17.53], [6.328, 9.376, 10.924], [8.699, 7.393, 14.379], [3.698, 0.888, 16.255], [7.734, 7.361, 11.875], [2.509, 5.703, 9.133], [2.482, 5.297, 11.881], [5.784, 1.459, 15.571], [2.489, 7.925, 12.166], [3.52, 7.861, 10.396], [2.342, 3.635, 16.906], [3.487, 7.264, 14.444], [6.889, 4.513, 17.409], [4.504, 9.086, 18.354], [7.497, 8.229, 9.151], [5.868, 4.916, 12.437], [5.033, 9.509, 15.114]]}, "run_times": ["melt and quench of 2 cells with the learned potential PET-MAD, 64 runs (162 atoms): 2,382 to 5,534 s each on 4 vCPUs (AMD EPYC, Intel Xeon).", "r²SCAN relaxation, 125 runs (162 atoms): 84 to 815 s each on 16 vCPUs (AMD EPYC, Intel Xeon).", "HSE06 single point, 4 runs (162 atoms): 413 to 590 s each on 16 vCPUs (AMD EPYC)."]}